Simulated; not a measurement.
{"formula": "CoIrGaAl", "space_group": "P4mm", "property": "magnetic ground state among collinear orders", "method": {"name": "r²SCAN", "program": "dft", "known_error": "On metals of V to Ni other than oxides and halides in our tests, it told rightly whether a magnet has a net moment or is an antiferromagnet in 82 of 96, made strong magnets' net moments 14% too large on average, and gave moments to 13 of 22 that have no magnetic order. Its competing phases and elements may have used any of our builds. Put on one zero, their energies agreed within 0.13 meV per atom in nine of ten, but about one magnetic run in fifty ended in another state."}, "notes": ["The moments are spins alone, and a site's is that within a sphere whose radius is about 0.4 of its atom's shortest bond.", "The values with spin–orbit coupling rest on a further run, with no atom moved and the spins started along c. All the others leave it out.", "The polarisation is averaged over about 0.1 eV.", "Moments that are too large can reverse the polarisation's sign, as they do in iron.", "r²SCAN puts the magnetic metals Cr, Fe and Co too low in energy beside many of their compounds, so one that has been made can seem unstable, most of all where that element is among its competing phases.", "In our tests r²SCAN made most magnetic metals' net moments too large, a few by over half. A weak moment can be several times too large, and even a large one may not be real."], "caution": "Some of these results are doubtful; see the notes after them.", "structure": {"cell": {"a": 2.945, "c": 5.806}, "sites": [["Co", "1a", 0, 0, 0], ["Ir", "1a", 0, 0, 0.4984], ["Ga", "1b", 0.5, 0.5, 0.7722], ["Al", "1b", 0.5, 0.5, 0.2374]], "relaxed_in": "r²SCAN", "starting_structure": "a calculated one from the Alexandria database"}, "values": {"magnetic_order": "ferromagnetic", "kind_of_order_is_decided_in_this_method": false, "net_moment_μB_per_formula_unit": 0.45, "magnetisation_T": 0.1, "site_moments_μB": {"Co": 0.71, "Ir": -0.09}, "spin_polarisation_at_fermi_level_percent": 39, "with_spin_orbit": {"sizes_of_spin_moments_μB": {"Co": 0.71}, "net_spin_moment_μB_per_formula_unit": 0.46}, "without_it_on_the_same_k_points": {"sizes_of_spin_moments_μB": {"Co": 0.72}, "net_spin_moment_μB_per_formula_unit": 0.47}, "list_of_orders": [{"order": "parallel spins", "energy_meV_per_magnetic_atom": 0}, {"order": "spins opposed in none of the Co–Co pairs at 2.95 Å, none at 4.17 Å and all at 5.80 Å", "energy_meV_per_magnetic_atom": 0.7}, {"order": "spins opposed in 1/4 of the Co–Co pairs at 2.95 Å, half at 4.17 Å and none at 5.80 Å", "energy_meV_per_magnetic_atom": 22}, {"order": "spins opposed in half of the Co–Co pairs at 2.95 Å, all at 4.17 Å and none at 5.80 Å", "energy_meV_per_magnetic_atom": 27}, {"order": "spins opposed in all of the Co–Co pairs at 2.95 Å, none at 4.17 Å and none at 5.80 Å (0.5 μB on Co)", "energy_meV_per_magnetic_atom": 76}]}, "ground_state": {"method": "r²SCAN", "program": "dft", "energy_above_hull_meV_per_atom": 51}, "notes_on_the_results": {"notes": ["By their coarse meshes of k-points, the list's energies can be several meV off.", "The magnetic order is undecided, since the lowest states are too close to rank with confidence. One of them has opposed spins and no net moment, and the values are for another.", "This is the lowest state found from nine collinear starts. The list's distances and energies, per Co, are from rougher runs with fewer k-points, on the structure relaxed from parallel spins. With the two compared states relaxed and with the full k-points, the best other state lies 0.3 meV per Co higher. The list leaves out further states, from +43 up."]}}